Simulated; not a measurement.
{"formula": "BaZrO3", "space_group": "Pm-3m", "property": "point defect", "of": {"defect": "interstitial H"}, "method": {"name": "HSE06 supercell at one k-point, with the atoms held where r²SCAN left them after a search in PBEsol, and corrected for its size", "program": "VASP 6.6.1, with our DFT code for the band gap and the permittivities, and pydefect 0.10.1 for the correction", "known_error": "Hydrogen's levels were 0.09 eV from measured ones on average in eight semiconductors, though in wide gaps it came out deep where a shallow state is also seen."}, "notes": ["Charges from +1 to −1 were calculated, in a supercell of 60 atoms whose images lie 10.3 Å apart. There, at one mean-value k-point, away from Γ, VASP relaxed ten defect structures with PBEsol, and then, with r²SCAN, the best at each charge that the defect held. A relaxation stops, often at its first step in the second functional, once it is predicted to gain under 4 meV more in the first or 8 meV in the second, and that gain is counted. One that runs out of steps may have up to 50 meV left. The size correction (after Kumagai and Oba) uses a static permittivity of 54.", "Only its likeliest places were calculated, so a lower one may have been missed. Only the nearest neighbours are listed, so longer bonds may be left out.", "The remaining notes are on the crystal's structure and ground state.", "The gap in r²SCAN is typically 20 to 30% too narrow, by our tests."], "caution": "Some of these results are doubtful; see the notes after them.", "values": {"host_band_gap_eV": 4.69, "stable_charges": [1, -1], "transition_levels": [{"charges": "+1/-1", "above_valence_band_eV": 3.99, "below_conduction_band_eV": 0.7}]}, "structure": {"cell": {"a": 4.205}, "sites": [["Ba", "1a", 0, 0, 0], ["Zr", "1b", 0.5, 0.5, 0.5], ["O", "3c", 0, 0.5, 0.5]], "relaxed_in": "r²SCAN", "starting_structure": "a measured one from the Crystallography Open Database"}, "ground_state": {"method": "r²SCAN", "program": "our DFT code", "energy_above_hull_meV_per_atom": 0, "magnetic_order": "none"}, "notes_on_the_results": {"notes": ["VASP then ran HSE06 on three of the defect's structures and on the perfect cell, with the atoms held. Those are the states that were stable in r²SCAN or might become so, and the hybrid hasn't tested any other charge. The valence-band top is the perfect cell's highest level, moved by r²SCAN's step from its k-point to the true top, and the gap of 4.7 eV is HSE06's by our DFT code.", "As the Fermi level rises through the gap, the defect's charge goes from +1 to −1. (+1/−1) lies 3.99 eV above the valence-band top and 0.70 eV below the conduction-band bottom. It takes more than one electron at once (negative U), and there the charge 0 lies 0.69 eV higher by a hydrogen-like estimate.", "Counting from the valence-band top, the study from r²SCAN's energies, in the same gap, has (+1/−1) at 3.90 eV.", "At a charge of +1, it has 1 O at 0.97 Å. At a charge of −1, it has 3 O at 2.11 to 2.47 Å, 2 Zr at 2.18 to 2.23 Å and 2 Ba at 2.47 Å, and one O atom has moved 1.0 Å away from it.", "HSE06 often makes so wide a gap too narrow, by a few tenths of an eV or, in the widest, by over 2 eV, so levels may lie further from one edge or both than is given, and one just inside the true gap may be missed."]}, "run_times": {"this_property": ["Our DFT code, r²SCAN single point (5 atoms, 128 k-points): 2 s on 4 vCPUs (AMD EPYC).", "Our DFT code, HSE06 single point with band energies (5 atoms, 5×5×5 k-mesh, bands at 1 k-point): 8 s on 16 vCPUs (AMD EPYC).", "Our DFT code, r²SCAN single point with band energies (5 atoms, 256 k-points, bands at 4 k-points): 4 s on 4 vCPUs (AMD EPYC).", "Our DFT code, r²SCAN DFPT Γ-point phonons, permittivity and Born charges with their ground state (5 atoms, 128 k-points, 128-point k-mesh for the density and further k-points of its own for the field's response): 17 s on 4 vCPUs (AMD EPYC).", "pydefect, finite-size charge corrections, 14 runs: 2 to 3 s each on 4 vCPUs, summing to 30 s.", "Its runs, timed or not, include those on the perfect crystal, and the semilocal search for the defect's structures."]}}